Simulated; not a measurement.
{"formula": "PbMnNpO5", "space_group": "P-1", "property": "relaxed structure and formation energy", "method": {"name": "r²SCAN+U (U = 1.7 eV on Mn)", "program": "dft", "known_error": "On oxides and halides with a U in our tests, it missed measured formation enthalpies by 0.03 eV per atom and volumes by 1% on average."}, "notes": ["A learned potential took the relaxation's first steps, and DFT finished it. No distortion of lower symmetry was looked for, except any that an order of spins or orbitals brings, so the crystal may be unstable against one.", "The values with spin–orbit coupling rest on a further run, with no atom moved and the spins started along c. All the others leave it out. With Pa to Cm we haven't tested the coupling's effect on the formation energy against measurement, and it can differ much between functionals and between programs.", "The hull is built from a list of measured and predicted phases of these elements, in the same method. Most of those were relaxed by a learned potential and then loosely by DFT, which in a few left the potential's cell as it was.", "The energies of the metals with a U, and of O₂, F₂ and Cl₂, each have a shift that is fitted to measured formation enthalpies.", "A label such as Np1 counts that element's sites, in the structure's order.", "The formation energy is relative to fcc Pb, Mn's fitted energy, α-Np and O₂'s fitted energy.", "Our list of phases has no other structure of this formula, so none was compared.", "A partly filled 5f shell has several states in r²SCAN, and a calculation can end in one that is up to 0.1 eV per atom above the lowest, with another gap and another ranking of the magnetic orders. An order of the 5f electrons can distort a crystal far more here than it really does: in our tests it strained a cubic one by 3.5%.", "The moments on neptunium are the spins alone, without the orbital moment, which opposes the spin and is usually as large or larger. The real moments on neptunium, and their order, may be quite different, or they may vanish.", "Neptunium has no stable isotope, so this crystal is radioactive.", "With spin–orbit coupling a gap in r²SCAN+U is usually too narrow, so it needn't be nearer the real one than the gap without.", "r²SCAN+U can choose the wrong magnetic order, or give one to a crystal that really has none."], "structure": {"cell": {"a": 5.925, "b": 6.321, "c": 7.952, "alpha": 100.39, "beta": 110.16, "gamma": 108.35}, "sites": [["Pb", "2i", 0.0822, 0.4434, 0.7575], ["Mn", "2i", 0.3987, 0.0305, 0.7082], ["Np", "1a", 0, 0, 0], ["Np", "1h", 0.5, 0.5, 0.5], ["O", "2i", 0.2047, 0.8506, 0.1716], ["O", "2i", 0.2066, 0.3515, 0.224], ["O", "2i", 0.2701, 0.6946, 0.5425], ["O", "2i", 0.2708, 0.0934, 0.9097], ["O", "2i", 0.293, 0.2515, 0.5753]], "relaxed_in": "r²SCAN+U (U = 1.7 eV on Mn)", "before_relaxation": {"source": "a calculated one from the Alexandria database", "space_group": "C2/c", "cell": {"a": 7.383, "b": 9.863, "c": 8.176, "beta": 116.4}, "sites": [["Pb", "4e", 0, 0.0607, 0.25], ["Mn", "4e", 0, 0.443, 0.25], ["Np", "4c", 0.25, 0.25, 0], ["O", "4e", 0, 0.8185, 0.25], ["O", "8f", 0.0543, 0.3056, 0.091], ["O", "8f", 0.2437, 0.0505, 0.0945]]}}, "values": {"formation_energy_eV_per_atom": -2.447, "energy_above_hull_meV_per_atom": 42, "band_gap_eV": 1.49, "gap_is_direct": false, "least_direct_gap_eV": 1.52, "density_g_per_cm3": 7.66, "volume_Å3_per_atom": 15.69, "magnetic_order": "ferromagnetic", "kind_of_order_is_decided_in_this_method": true, "net_moment_μB_per_formula_unit": 6.0, "formation_energy_with_spin_orbit_eV_per_atom": -2.44, "band_gap_with_spin_orbit_eV": 1.23, "dimensions_of_bonding": 3, "is_polar": false, "nearest_neighbours_Å": {"Np–O": 1.95, "Mn–O": 2.02, "Pb–O": 2.34}, "neighbours": {"Pb": "5 O at 2.34 to 2.80 Å [1 more O at 3.03 Å]", "Mn": "4 O (3 at 2.02 and 1 at 2.03 Å) [MnO₄ tetrahedron, angles 97 to 119°]", "Np1 and Np2": "6 O at 1.95 to 2.23 Å [NpO₆ octahedron, uneven bonds, angles 84 to 96°]", "O1 and O5": "1 Mn at 2.02 Å, 1 Np at 1.99 to 2.07 Å and 1 Pb at 2.39 to 2.59 Å", "O2": "2 Np at 2.08 and 2.23 Å (137° apart) and 1 Pb at 2.48 Å", "O3": "1 Mn at 2.03 Å, 1 Np at 2.17 Å and 2 Pb at 2.34 and 2.80 Å", "O4": "1 Np at 1.95 Å and 1 Mn at 2.02 Å"}, "shortest_distances_of_other_pairs_Å": {"Pb–Np": 3.52, "Mn–Np": 3.61, "Pb–Mn": 3.7, "Mn–Mn": 3.89}, "lowest_mixture_of_other_formulas": [{"formula": "PbNpO4", "space_group": "Pbcm", "share_of_atoms": 0.5, "formation_energy_eV_per_atom": -2.608, "structure_is_by_analogy": true}, {"formula": "Mn3O4", "space_group": "I4_1/amd", "share_of_atoms": 0.292, "formation_energy_eV_per_atom": -2.061}, {"formula": "NpO2", "space_group": "Fm-3m", "share_of_atoms": 0.125, "formation_energy_eV_per_atom": -3.787, "structure_is_from": "the Materials Project"}, {"formula": "PbO", "space_group": "P4/nmm", "share_of_atoms": 0.083, "formation_energy_eV_per_atom": -1.322, "structure_is_from": "the Materials Project"}], "energy_above_that_mixture_meV_per_atom": 42}, "notes_on_the_results": {"notes": ["The crystal's relaxation began in space group C2/c with 16 atoms in the primitive cell, and didn't keep that symmetry.", "Through its 5 O, Pb shares edges with 1 Pb and 2 Np, and corners with 4 Mn and 2 Np. Through its 4 O, Mn shares corners with 4 Pb and 4 Np. Through its 6 O, Np1 shares corners with 4 Pb, 4 Mn and 2 Np (Np–O–Np 137°). Through its 6 O, Np2 shares edges with 4 Pb, and corners with 4 Mn and 2 Np (Np–O–Np 137°).", "Occupations of the d shells' natural orbitals, out of 1 for each spin, with U = 1.7 eV on Mn: Mn, majority 0.99 × 2, 0.98, 0.97 × 2 and minority 0.08 × 2, 0.07, 0.04 × 2.", "The band gap is indirect, from a point near k = (−0.14, 0.09, 0.26) to Γ. At their nearest, the two edges' k-points lie 0.24 Å⁻¹ apart. Both edges of the gap belong to the majority spin. The least direct gap within one spin lies at a point near k = (0.1, 0, −0.1). r²SCAN puts the filled 5f levels of neptunium too high and the empty ones too low, so the real gap may be much wider than r²SCAN's, as it was by 1.5 to 2 eV in our tests of three dioxides. Here k is in the reciprocal axes of the conventional cell."]}, "run_times": {"relaxation_and_ground_state": ["The learned potential PET-OMat, first guess at the structure, which DFT may not use (16 atoms): 15 s on 4 vCPUs (AMD EPYC).", "r²SCAN+U single point, 9 runs (16 atoms, spin-polarised): from 37 s (36 k-points, light settings) to 63 s (36 k-points) on 4 vCPUs (Intel Xeon), summing to 7.4 min.", "r²SCAN+U single point, 24 runs (spin-polarised): from 15 s (32 atoms, 16 k-points, light settings) to 2.7 min (32 atoms, 90 k-points) on 16 vCPUs (Intel Xeon), summing to 22 min.", "r²SCAN+U relaxation, 4 runs (spin-polarised): from 89 s (16 atoms, 36 k-points, 9 steps) to 15 min (32 atoms, 24 k-points, 21 steps) on 16 vCPUs (Intel Xeon), summing to 22 min.", "r²SCAN+U single point with band energies, 3 runs (16 atoms, spin-polarised): from 23 s (36 k-points, bands at 18 k-points) to 2.7 min (168 k-points, bands at 156 k-points) on 16 vCPUs (Intel Xeon), summing to 4.6 min.", "r²SCAN+U+SOC single point with band energies, 2 runs (16 atoms, 36 k-points): 1.9 min (bands at 18 k-points) and 17 min (with a search for the band edges over many further k-points) on 16 vCPUs (Intel Xeon).", "Together these used 19 vCPU-hours."]}}